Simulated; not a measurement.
{"material": "amorphous Ge₂₅Ga₂₂Te₅₃", "nominal_atomic_percent": {"Ga": 22.0, "Ge": 25.0, "Te": 53.0}, "how_its_cells_were_made": "A learned potential (a NEP) cooled 6 melts of about 100 atoms (starting temperature 1200 K) at 0.7 K/ps, under 0.3 GPa, and another, PET-MAD, annealed them. VASP, in r²SCAN+rVV10 without spin, then relaxed each glass's atoms and volume at 0 K. The melts were cooled under a load, which was chosen to bring six trial glasses near their measured densities. So fast a quench leaves more disorder than a real glass has, and the composition may really crystallise or unmix.", "cell": "Number 4 of 6. One cell's values scatter about the glass's.", "atoms_in_the_cell": {"Ga": 22, "Ge": 25, "Te": 53}, "structure": {"method": "A learned potential's quench, last relaxed in r²SCAN+rVV10 by our DFT code.", "cubic_cell_side_angstrom": 14.571, "positions_angstrom": {"Ga": [[10.17, 10.7, 3.09], [6.58, 8.95, 9.23], [12.57, 4.63, 0.55], [10.99, 11.61, 11.5], [2.14, 4.04, 1.48], [4.16, 9.78, 1.0], [8.48, 8.84, 5.42], [12.1, 7.42, 6.19], [9.37, 2.61, 4.85], [14.5, 5.41, 7.99], [6.32, 10.75, 1.56], [8.45, 5.22, 7.27], [3.04, 3.91, 5.83], [5.64, 8.46, 12.54], [11.0, 0.11, 8.73], [8.93, 6.19, 14.27], [9.91, 2.58, 0.92], [14.28, 10.73, 7.36], [7.78, 13.53, 8.7], [8.74, 0.66, 12.02], [3.41, 7.02, 8.76], [14.05, 8.05, 13.78]], "Ge": [[0.88, 9.46, 5.57], [11.66, 14.56, 4.17], [2.94, 9.82, 4.25], [6.3, 11.78, 3.84], [6.73, 2.14, 6.84], [2.11, 3.01, 8.97], [0.11, 12.25, 9.29], [12.55, 7.67, 10.48], [5.18, 10.01, 5.17], [4.71, 0.27, 1.08], [1.59, 14.51, 11.8], [10.15, 8.38, 14.06], [4.98, 12.24, 12.16], [8.33, 2.44, 13.67], [1.56, 3.8, 12.48], [3.16, 0.44, 4.62], [3.45, 0.9, 13.24], [5.45, 4.69, 13.21], [0.13, 12.94, 4.35], [0.69, 7.72, 1.51], [13.49, 11.63, 11.41], [12.33, 0.55, 12.38], [10.92, 5.33, 6.8], [5.18, 10.16, 7.63], [14.51, 11.78, 2.1]], "Te": [[10.2, 5.08, 1.77], [3.87, 3.6, 3.34], [10.59, 1.91, 10.57], [12.66, 12.44, 6.04], [6.14, 2.75, 0.58], [12.26, 9.2, 8.15], [7.06, 10.48, 11.45], [12.18, 4.87, 9.03], [14.55, 13.06, 13.34], [13.18, 5.76, 12.89], [6.34, 13.01, 14.51], [10.24, 9.02, 11.47], [3.45, 9.8, 13.08], [6.45, 7.09, 0.13], [9.29, 0.93, 2.86], [14.0, 9.38, 3.26], [8.65, 7.92, 7.89], [5.55, 6.82, 10.43], [6.49, 8.09, 3.98], [0.58, 3.29, 6.57], [5.52, 12.73, 7.61], [2.5, 12.94, 9.95], [2.92, 5.64, 14.05], [8.83, 10.38, 0.76], [2.84, 11.68, 2.39], [14.44, 5.25, 2.39], [0.06, 1.73, 10.39], [7.35, 4.22, 5.02], [11.68, 12.63, 2.28], [1.39, 1.94, 0.1], [8.63, 11.51, 5.12], [2.79, 9.56, 8.5], [12.28, 9.63, 0.25], [10.24, 13.42, 13.29], [10.08, 12.19, 9.04], [0.14, 6.9, 5.77], [1.47, 5.83, 10.06], [3.96, 1.65, 7.02], [14.23, 0.79, 3.51], [6.61, 0.04, 10.74], [9.21, 0.48, 6.81], [13.63, 14.48, 8.1], [5.77, 14.37, 3.87], [2.22, 12.77, 5.95], [8.7, 4.62, 12.24], [0.12, 9.26, 11.47], [3.17, 7.73, 2.5], [10.65, 8.2, 4.07], [12.38, 1.98, 0.23], [11.74, 3.54, 5.1], [3.95, 2.79, 11.43], [4.11, 6.2, 6.42], [7.16, 3.73, 8.94]]}}, "density": {"method": "The volume that VASP's r²SCAN+rVV10 gave after the learned potential's quench.", "known_error": "It was about 4% under the measured density in 32 chalcogenide glasses and films.", "g_per_cm3": 5.43}, "thermal_conductivity": {"method": "Calculated by the harmonic theory of Allen and Feldman, in r²SCAN+rVV10 without spin, by our plane-wave PAW DFT code. That relaxed the cell's atoms again at its volume, to 0.003 eV/Å, and found its force constants by perturbation theory, at 420 eV and Γ. They were interpolated to 4×4×4 wavevectors, with the long-ranged forces of the Born charges. A mode's diffusivity sums its couplings to the others by the heat flux, and we gave that sum's delta function a Gaussian's standard deviation of 0.36 meV, which is four spacings of the lower half of the modes. The modes have Bose–Einstein statistics, and the structure is frozen at every temperature. Anharmonicity, the long free paths of sound waves, any electrons' heat and a film's interfaces are left out.", "known_error": "It usually reads low, and it failed its check on changes. For about 35 chalcogenide glasses and films at room temperature, it gave a median of about 0.75 of the measured value, and 0.6 to 1.15 for eight in ten. Most bulk selenides read about 0.7, as did Ge₂Sb₂Te₅, the best-measured film, while one laboratory's films and two Te-rich glasses mostly read high. It followed the changes among bulk Ge–Ga–Se glasses, but among like tellurides it did worse than assuming none. Other temperatures are unchecked, and many such glasses soften or crystallise below 600 K.", "at_300_k_w_per_m_k": 0.178, "along_x_y_and_z_at_300_k_w_per_m_k": [0.188, 0.165, 0.18], "by_temperature_w_per_m_k": {"100 K": 0.163, "150 K": 0.172, "200 K": 0.175, "250 K": 0.177, "300 K": 0.178, "400 K": 0.179, "500 K": 0.179, "600 K": 0.179}}, "dielectric_response": {"method": "Perturbation theory in r²SCAN+rVV10 by our DFT code, on one shifted k-point, with the ions' part from the harmonic modes at Γ. One soft mode can dominate that part in a cell.", "known_error": "These weren't checked against measurements, and defect levels in a quenched cell's gap can inflate them. In 99 chalcogenide cells the electronic constant was a median 6% above that of a method in VASP, and the static one 9%. In this cell, the program warned that the k-points may be too few for this response.", "electronic_dielectric_constant": 13.9, "static_dielectric_constant": 23.4, "mean_born_charges_e": {"Ga": 2.38, "Ge": 1.8, "Te": -1.84}}, "run_times": ["r²SCAN+rVV10 relaxation, perturbation theory with a field and Allen–Feldman sums in our DFT code (100 atoms): 3,647 s on 16 vCPUs (AMD EPYC)."]}